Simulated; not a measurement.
{"film": "amorphous In–Ga–Zn oxide (In:Ga:Zn = 3:1:1)", "defect": "one added H", "method": "Plane-wave PAW DFT in VASP 6.6.1, with the potentials In_d, Ga_d_GW, Zn, O and H, at 450 eV, in a periodic amorphous cell of about 72 metal atoms, made self-consistent at the one k-point (¼, ¼, ¼). Each run begins with a rough one in PBEsol, which in a charged cell gives a BRMIX warning, as it starts from neutral atoms. Every run is a single point at a structure that r²SCAN relaxed in our DFT code, in a cell that a learned potential had quenched. A defect's structure is a minimum from a search about one site. It needn't be the lowest there, nor its charge the stable one. The cell has one defect for about 100 O, and a uniform background cancels any charge. Its O are matched to the perfect film's by the least movement, which also names any vacant site, and a distance from the defect is from the nearest of that site and its H. r²SCAN and LAK are meta-GGAs, and HSE06 is a screened hybrid. A quadrupole coupling, as NMR sees it, is C_Q = eQV_zz/h, where V_zz is the largest principal value in size of the electric field gradient at the nucleus, with the atoms at rest and no spin. η is that tensor's asymmetry, from 0 to 1, and near 1 the sign of C_Q means little. Q is 2.85783 for ²H, −25.58 for ¹⁷O, 772 for ¹¹⁵In, 107 for ⁷¹Ga and 122 for ⁶⁷Zn, in mb (Pyykkö, Mol. Phys. 116, 1328, 2018), the last good to 8%. The cores are frozen, so their polarisation is left out. The atoms described are any H, any hydroxyl's O, the nearest metal to any H on metal and, where electrons are trapped, the nearby metal or pair of metals whose spheres gain most s electrons in r²SCAN. Beside an H, those must also match the metals that hold the electrons in our DFT code. If that leaves no O or no metal, the most changed one is added, which is that within 4 Å whose 1s level the defect moves most, up or down. In, Ga and Zn count as bonded to O within 2.65, 2.35 and 2.5 Å, and to H within 2.45, 2.2 and 2.25, and H to O within 1.3.", "film's_making": "The film is modelled by 8 cubic, periodic and stoichiometric cells of 168 atoms, with no surface and no hydrogen of their own. A learned potential cooled each from a melt, at 10 K/ps from 1,900 to 700 K, at no pressure. r²SCAN relaxed the cells to zero pressure, though a cube keeps a shear stress of about 1 GPa, and aged them: it put a vacancy (neutral, and +2) or a proton at each O, or a hydride beside each metal atom, relaxed, undid that and relaxed again, and kept any form that was over 0.04 eV lower with no O–O or metal–metal bond. A wider search can still find lower ones. A sputtered or ALD film isn't made so, and its structure may differ.", "known_errors": "Against PySCF's r²SCAN with all electrons in 11 small molecules, the gradients at In, Ga and Zn were on average 10 to 12% too small with the usual potentials, and 2 to 4% with semicore ones, which free the next s and p shells. With either they were about 4% too small at O, and 3% too large at H. In four cells of amorphous InGaZnO₄, semicore potentials raised In's by 10%, Ga's by 9% and Zn's by 4%. No value here is corrected for that. In five defects' cells with the usual potentials, a cutoff of 600 eV or four k-points moved an element's in r²SCAN by under 1% on average. No larger cell was tried, and no second code has repeated a film.", "lab_check": "Against seven measured couplings of Zn, Ga and O in crystalline oxides and hydroxides, r²SCAN's median miss was 20%, which misses our bar of 15%, LAK's 20% and HSE06's 18%. r²SCAN's were 20 to 26% too small at three Ga, 43% at the one Zn, and up to 17% too large at three O. With semicore potentials, which we tried afterwards, its median miss was 18%. We found none at In or H, or in a film.", "series": "Quadrupole couplings: added H atoms in amorphous In–Ga–Zn oxide (In:Ga:Zn = 3:1:1)", "cell": {"name": "cell 4, site 160", "atoms_with_no_defect": "In42 Ga14 Zn14 O98", "side_Å": 13.01, "film's_density_g/cm³": 6.27}, "charge": "−1", "hydrogen_is": "a hydroxyl", "atoms_within_4_Å_of_the_defect_or_described_below,_by_their_numbers_in_this_cell,_xyz_in_Å": "H 168: 0.00 0.00 0.00; O 98: -0.66 -0.04 0.74; O 158: 1.33 0.52 -1.01; Ga 54: -1.30 -1.72 1.19; O 167: 0.02 -1.68 -1.89; In 13: -1.19 1.81 1.59; O 105: 0.05 -2.87 0.72; O 122: 0.57 2.80 0.83; In 38: 0.94 2.55 -1.24; In 31: 2.99 0.13 0.17; O 154: -2.44 -0.11 -1.90; O 123: 2.30 -0.87 1.92; O 88: -0.97 2.29 -2.13; In 34: 1.83 -0.83 -2.62; O 160: 2.41 -2.19 -0.74; Ga 51: 1.90 -2.54 1.17; Ga 44: -1.16 -1.00 -3.04; Ga 46: -2.63 1.67 -1.57; O 72: -2.80 2.16 0.23; O 77: -2.91 -2.23 0.50; Ga 47: 1.96 2.48 2.06; In 7: 0.52 -3.53 -1.25; O 147: -1.35 -1.95 3.01; Ga 53: -2.43 -1.32 -4.97", "about_this_form": ["A wider search in r²SCAN has since found a lower form at this site and charge.", "In r²SCAN this form's highest filled level lies over the conduction edge or within 0.3 eV of it, so in a larger cell the band may take its electrons.", "Its H is bonded as at charge +1, and metals nearby trap the two further electrons. Except in Ga-rich films with no In, such forms nearly always lie over their site's form at +1 in HSE06, even with the Fermi level at the conduction edge.", "The film doesn't go back once this defect is undone, so its changes include a lasting rearrangement."], "nuclei": [{"nucleus": "²H of atom 168", "is": "a hydroxyl's H", "neighbours_(and_how_many_O_each_metal_has)": "nearest O at 0.997 and 1.75 Å; its O has Ga at 1.85 Å (4 O), In at 2.10 Å (5 O)", "C_Q_MHz": {"r²SCAN": 0.201, "LAK": 0.199, "HSE06": 0.201}, "η": {"r²SCAN": 0.12, "LAK": 0.12, "HSE06": 0.12}}, {"nucleus": "¹⁷O of atom 98", "is": "a hydroxyl's O", "neighbours_(and_how_many_O_each_metal_has)": "Ga at 1.85 Å (4 O), In at 2.10 Å (5 O); H at 0.997 Å", "from_the_defect_Å": 1.0, "in_the_perfect_film": "Ga at 1.85 Å (4 O), Ga at 1.85 Å (4 O), In at 2.10 Å (5 O)", "moved_from_there_Å": 0.24, "in_the_perfect_film_in_r²SCAN": {"C_Q_MHz": 6.18, "η": 0.19}, "C_Q_MHz": {"r²SCAN": 7.44, "LAK": 7.13, "HSE06": 7.64}, "η": {"r²SCAN": 0.49, "LAK": 0.59, "HSE06": 0.46}}, {"nucleus": "⁷¹Ga of atom 44", "is": "a metal with a share of the trapped electrons", "neighbours": "O at 1.78, 1.92 and 2.02 Å; nearest metal Ga at 2.34 Å", "from_the_defect_Å": 3.4, "in_the_perfect_film": "O at 1.81, 1.85, 1.87 and 1.95 Å; nearest metal In at 2.96 Å", "moved_from_there_Å": 2.05, "s_electrons_gained_in_r²SCAN": 0.16, "in_the_perfect_film_in_r²SCAN": {"C_Q_MHz": 33.3, "η": 0.47}, "C_Q_MHz": {"r²SCAN": -38.4, "LAK": -40.1, "HSE06": -40.8}, "η": {"r²SCAN": 0.5, "LAK": 0.46, "HSE06": 0.47}}, {"nucleus": "⁷¹Ga of atom 53", "is": "a metal with a share of the trapped electrons", "neighbours": "O at 1.85, 1.86 and 1.90 Å; nearest metal Ga at 2.34 Å", "from_the_defect_Å": 5.69, "in_the_perfect_film": "O at 1.78, 1.82, 1.88 and 2.12 Å; nearest metal In at 2.95 Å", "moved_from_there_Å": 0.66, "s_electrons_gained_in_r²SCAN": 0.07, "in_the_perfect_film_in_r²SCAN": {"C_Q_MHz": 37.1, "η": 0.63}, "C_Q_MHz": {"r²SCAN": -11.9, "LAK": -11.0, "HSE06": -11.5}, "η": {"r²SCAN": 0.93, "LAK": 0.94, "HSE06": 0.93}}], "other_atoms_within_4_Å": {"columns": "the atom (and its neighbours), its distance from the defect in Å, C_Q in MHz in the perfect film in r²SCAN, the same here in r²SCAN, LAK and HSE06, and η here in r²SCAN", "rows": ["O 158 (In3, was In3Ga) 1.75 2.53 3.33 3.14 3.50 0.17", "Ga 54 (4 O) 2.46 10.9 10.1 10.0 10.3 0.66", "O 167 (In2Ga) 2.53 3.88 3.65 -3.38 3.85 0.97", "In 13 (5 O) 2.69 -200 -242 -239 -258 0.28", "O 105 (In2Ga2) 2.96 3.13 3.43 3.33 3.47 0.61", "O 122 (In2Ga2, was In2Ga) 2.98 3.32 2.45 2.34 2.60 0.48", "In 38 (5 O) 2.99 193 192 188 201 0.39", "In 31 (6 O) 3.00 -197 185 185 193 0.95", "O 154 (InGa2) 3.09 6.07 5.49 5.08 5.72 0.19", "O 123 (In2Ga) 3.12 3.08 2.93 2.75 2.98 0.57", "O 88 (In2Ga) 3.27 3.55 -3.30 -3.12 -3.45 0.69", "In 34 (7 O, was 5 O) 3.30 201 -229 -228 -242 0.90", "O 160 (In4Ga, was In3Ga) 3.34 -1.07 -1.75 -1.80 1.77 0.98", "Ga 51 (5 O) 3.38 -10.4 -11.5 -11.5 -11.8 0.41", "Ga 46 (4 O) 3.49 -17.8 12.6 12.5 13.1 0.81", "O 72 (InGaZn2) 3.54 -1.67 -1.56 -1.45 -1.68 0.87", "O 77 (Ga2Zn) 3.70 4.61 4.86 4.57 5.02 0.46", "Ga 47 (4 O) 3.78 -24.1 -23.6 -23.6 -24.9 0.94", "In 7 (6 O) 3.78 180 212 210 222 0.90", "O 147 (In2Ga) 3.83 -2.85 3.48 3.29 3.62 0.82"]}, "run_times": ["r²SCAN ground state, with core levels and field gradients, in VASP, 2 runs (168 to 169 atoms): 842 to 955 s each on 16 vCPUs (AMD EPYC).", "LAK ground state, with core levels and field gradients, in VASP (169 atoms): 721 s on 16 vCPUs (AMD EPYC).", "HSE06 ground state, with core levels and field gradients, in VASP (169 atoms): 3,243 s on 16 vCPUs (AMD EPYC)."]}